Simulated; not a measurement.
{"formula": "TlBi3O4Cl2", "space_group": "Amm2", "property": "Bader charges", "method": {"name": "r²SCAN+rVV10, with Bader's analysis of the density", "program": "our DFT code", "known_error": "In our tests on over 100 crystals, our DFT code's and VASP's mean charges of an element differed by 0.01 e in the median, and by about 0.3 e at most, in perchlorates, where our DFT code's match a calculation with all the electrons."}, "notes": ["A Bader charge is not an oxidation state: in a salt it's usually smaller, and in an alloy it also counts how the atoms share the space.", "Our own script averages the atoms' charges, and gives any maximum of the density on a bond between two like atoms of a non-metal or metalloid to those atoms.", "The values leave out spin–orbit coupling.", "The remaining notes are on the crystal's structure and ground state.", "The gap in r²SCAN+rVV10 is typically 20 to 30% too narrow, by our tests.", "With spin–orbit coupling a gap in r²SCAN+rVV10 is usually too narrow, so it needn't be nearer the real one than the gap without."], "values": {"mean_charges_e": {"Tl": 0.74, "Bi": 1.89, "O": -1.22, "Cl": -0.76}, "mean_basin_volumes_Å3": {"Tl": 25.3, "Bi": 20.1, "O": 13.2, "Cl": 28.4}}, "structure": {"cell": {"a": 5.56, "b": 5.54, "c": 12.682}, "sites": [["Tl", "2a", 0, 0, 0], ["Bi", "2a", 0, 0, 0.2784], ["Bi", "2b", 0.5, 0, 0.4565], ["Bi", "2b", 0.5, 0, 0.7791], ["O", "8f", 0.2607, 0.24, 0.3673], ["Cl", "2a", 0, 0, 0.6511], ["Cl", "2b", 0.5, 0, 0.1385]], "relaxed_in": "r²SCAN+rVV10", "starting_structure": "a calculated one, made by putting other elements into a structure from the Materials Project or the Crystallography Open Database and relaxing it with the learned potential PET-OMat"}, "ground_state": {"method": "r²SCAN+rVV10", "program": "our DFT code", "energy_above_hull_meV_per_atom": 0, "magnetic_order": "none"}, "run_times": {"this_property": ["Our DFT code, r²SCAN+rVV10 single point with Bader charges (10 atoms, 200 k-points): 38 s on 4 vCPUs (Intel Xeon)."]}}